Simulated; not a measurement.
{"material": "amorphous Be₂Ga₂O₅ on 4H-SiC", "family": "amorphous insulators on GaN and silicon carbide", "design": {"channel": "4H-SiC", "host": "Be", "guest": "Ga", "share": 0.5, "nitrogen": 0}, "what": "one cell of amorphous Be₂Ga₂O₅", "formula": "Be30Ga30O75", "method": "Quenched from the melt with the learned potential PET-MAD, which also gave the vibrations, and relaxed with its cell in r²SCAN (our DFT code). The gap with vibrations is from one snapshot, so its difference from the gap at rest is noisy. A gap is at Γ. It passes over one filled level for every 20 anions, and up to as many empty ones that are spread over fewer than ten atoms. The optical permittivity is from r²SCAN in VASP.", "check_against_measurements": {"summary": "Barriers for holes were compared with 18 photoemission values from three groups, mostly of simple oxides on GaN. A change of insulator within one group's values was 0.63 eV off, against 1.03 eV for predicting no change, but among the metal oxides alone it was hardly better than predicting no change. Barriers for electrons failed the same check (1.6 eV off, no better than no change), and oxynitrides, the interface's own dipole and the other properties are unchecked.", "properties": {"barrier for holes": {"bar": "missed, with an error in a change of 0.63 eV, where 0.5 was allowed and predicting no change gives 1.03", "least_change_taken_as_resolved": "0.65 eV"}}, "failed": {"barrier for electrons": "an error in a change of 1.63 eV, against a bar of 0.50 and 1.60 for predicting no change"}}, "known_limit": "Against 12 measured cases on GaN and SiC, ten of this method's conduction edges were within about 0.8 eV, as often high as low. MgO's was about 3 eV too low, and that of an oxide of Al and Ti 1.5 eV too high. So a change in the barrier for electrons between insulators was no better than predicting none.", "caveats": ["By our own rule, a cell is partly crystallised if its cations' strongest Bragg peak is over half a perfect crystal's. Glassy ones have 0.15 to 0.4 of it, and some lie between.", "The hybrid's gaps of these glasses can miss those of real films by about 2 eV either way. Silica's is 9.9 eV against a measured 8.9 (Afanas'ev and Stesmans, 2000), and MgO's barriers on GaN are 2.3 eV for holes and 0.1 for electrons, against a measured 1.2 and 2.8 (Supardan and colleagues, 2019)."], "quench_ps": 15.0, "partly_crystallised": false, "density_g_cm3": 3.849, "optical_permittivity_zz": 2.921, "gap_ev": {"r2scan": 3.509, "hse06": 4.698, "dielectric_dependent_pbe0": 6.397, "dielectric_dependent_pbe0_with_vibrations": 6.003}, "cations": {"Be": {"anions_around": 3.667, "median_bond_angstrom": 1.609}, "Ga": {"anions_around": 4.167, "median_bond_angstrom": 1.86}}, "largest_force_left_ev_angstrom": 0.04, "structure_from_learned_potential": {"lattice_angstrom": [[11.607, 0.0, 0.0], [0.0, 11.607, 0.0], [0.0, 0.0, 11.607]], "sites_fractional": [["O", 0.8703, 0.3673, 0.5323], ["Be", 0.7397, 0.3275, 0.8023], ["O", 0.7449, 0.1185, 0.9277], ["O", 0.0087, 0.342, 0.3559], ["Be", 0.3467, 0.0274, 0.026], ["O", 0.5741, 0.2334, 0.3537], ["Be", 0.9957, 0.4253, 0.4655], ["Be", 0.0768, 0.8794, 0.3913], ["Ga", 0.0102, 0.3482, 0.8424], ["O", 0.7473, 0.8299, 0.2323], ["Ga", 0.9342, 0.3244, 0.2165], ["O", 0.3787, 0.9867, 0.3704], ["O", 0.7454, 0.6557, 0.8665], ["O", 0.017, 0.7092, 0.8529], ["Ga", 0.1434, 0.2719, 0.601], ["O", 0.1546, 0.6211, 0.6732], ["Ga", 0.9447, 0.677, 0.393], ["Ga", 0.6043, 0.8327, 0.1547], ["Ga", 0.2253, 0.1559, 0.2299], ["O", 0.2951, 0.6197, 0.4557], ["Be", 0.4455, 0.9615, 0.481], ["O", 0.4362, 0.4137, 0.379], ["Be", 0.5607, 0.549, 0.2023], ["O", 0.0441, 0.6162, 0.282], ["Ga", 0.1942, 0.8803, 0.1423], ["O", 0.9, 0.999, 0.156], ["O", 0.7342, 0.2718, 0.6864], ["O", 0.6505, 0.3355, 0.8967], ["Be", 0.7982, 0.1663, 0.6448], ["O", 0.0853, 0.1452, 0.1599], ["O", 0.8172, 0.6349, 0.291], ["O", 0.4458, 0.8336, 0.5303], ["Be", 0.3931, 0.9612, 0.246], ["Ga", 0.8765, 0.7315, 0.9175], ["O", 0.0319, 0.169, 0.5451], ["Ga", 0.1951, 0.6481, 0.3271], ["O", 0.8761, 0.0791, 0.7047], ["Be", 0.4001, 0.7245, 0.197], ["Be", 0.1355, 0.6851, 0.7888], ["O", 0.2966, 0.4774, 0.9965], ["Be", 0.2699, 0.0338, 0.4395], ["Ga", 0.781, 0.2659, 0.9921], ["O", 0.5219, 0.782, 0.9173], ["Be", 0.7411, 0.3145, 0.5556], ["Be", 0.4243, 0.5247, 0.0235], ["Ga", 0.3651, 0.407, 0.2335], ["O", 0.4774, 0.4624, 0.1355], ["O", 0.5484, 0.5977, 0.5224], ["O", 0.8835, 0.4677, 0.1649], ["O", 0.6659, 0.9705, 0.1062], ["O", 0.8079, 0.2686, 0.2997], ["Be", 0.7734, 0.9718, 0.1961], ["O", 0.978, 0.091, 0.3567], ["O", 0.2732, 0.1276, 0.9236], ["O", 0.1127, 0.0234, 0.709], ["Ga", 0.9657, 0.9562, 0.0206], ["O", 0.2955, 0.2845, 0.158], ["Be", 0.0932, 0.5087, 0.6462], ["Ga", 0.4199, 0.1687, 0.8642], ["Be", 0.6984, 0.6465, 0.74], ["Ga", 0.2702, 0.3223, 0.9971], ["Be", 0.5407, 0.3439, 0.4263], ["O", 0.0226, 0.0882, 0.9485], ["Ga", 0.975, 0.5973, 0.1419], ["O", 0.7321, 0.0136, 0.3291], ["O", 0.3326, 0.0247, 0.5744], ["O", 0.1104, 0.3053, 0.9659], ["O", 0.5607, 0.0321, 0.5234], ["O", 0.7132, 0.7979, 0.5014], ["O", 0.1037, 0.9345, 0.2608], ["O", 0.3182, 0.0394, 0.1639], ["O", 0.4682, 0.1477, 0.7178], ["Be", 0.37, 0.8806, 0.6379], ["Ga", 0.3615, 0.7735, 0.9426], ["O", 0.8572, 0.3397, 0.8694], ["O", 0.1232, 0.7506, 0.4336], ["Ga", 0.6542, 0.111, 0.422], ["O", 0.8638, 0.8933, 0.9121], ["Be", 0.3574, 0.1425, 0.6347], ["O", 0.2251, 0.7164, 0.8845], ["O", 0.773, 0.1747, 0.5105], ["O", 0.1064, 0.4155, 0.5516], ["O", 0.0796, 0.847, 0.0335], ["O", 0.6307, 0.3851, 0.5144], ["O", 0.6613, 0.2325, 0.1028], ["O", 0.4584, 0.8519, 0.1983], ["O", 0.0663, 0.2295, 0.7504], ["O", 0.2112, 0.1466, 0.386], ["O", 0.6606, 0.9495, 0.7722], ["Ga", 0.8773, 0.4943, 0.6291], ["O", 0.996, 0.4738, 0.7377], ["Ga", 0.4385, 0.5732, 0.4131], ["O", 0.2429, 0.838, 0.6465], ["Be", 0.5343, 0.3902, 0.9165], ["Be", 0.1044, 0.7331, 0.9599], ["Ga", 0.2136, 0.7133, 0.5589], ["O", 0.2504, 0.5183, 0.2387], ["O", 0.1404, 0.9706, 0.4813], ["O", 0.4516, 0.9044, 0.7409], ["Be", 0.0875, 0.0924, 0.4367], ["O", 0.2595, 0.746, 0.2134], ["O", 0.8712, 0.6992, 0.0756], ["O", 0.6641, 0.4655, 0.2494], ["O", 0.9342, 0.8355, 0.4011], ["O", 0.916, 0.2529, 0.0778], ["Ga", 0.1385, 0.1071, 0.8414], ["Be", 0.6351, 0.5071, 0.5639], ["Be", 0.0086, 0.1082, 0.6705], ["O", 0.6044, 0.7314, 0.7129], ["Ga", 0.5507, 0.0177, 0.6834], ["O", 0.4192, 0.3132, 0.921], ["Be", 0.7812, 0.7102, 0.1802], ["Be", 0.5583, 0.8342, 0.7925], ["Be", 0.1841, 0.9576, 0.6119], ["O", 0.096, 0.6186, 0.0445], ["O", 0.2856, 0.246, 0.644], ["O", 0.475, 0.0707, 0.9776], ["Ga", 0.2392, 0.5871, 0.0937], ["Be", 0.0091, 0.0422, 0.2347], ["Ga", 0.9107, 0.2186, 0.4228], ["O", 0.9558, 0.565, 0.506], ["Be", 0.7866, 0.5156, 0.247], ["O", 0.7305, 0.5449, 0.6569], ["Ga", 0.5779, 0.7534, 0.5574], ["Ga", 0.6664, 0.3049, 0.2417], ["Ga", 0.7971, 0.0082, 0.8245], ["O", 0.5217, 0.5245, 0.927], ["Be", 0.0354, 0.1943, 0.042], ["Ga", 0.6205, 0.0944, 0.0269], ["O", 0.303, 0.9005, 0.0135], ["Ga", 0.7816, 0.8723, 0.3883], ["Ga", 0.6095, 0.6514, 0.9556], ["O", 0.3863, 0.6621, 0.0637], ["O", 0.4802, 0.6376, 0.2753], ["O", 0.6409, 0.6755, 0.1134]]}, "structure_after_r2scan": {"lattice_angstrom": [[11.382, -0.202, 0.059], [-0.202, 11.69, 0.221], [0.059, 0.221, 11.557]], "sites_fractional": [["O", 0.8696, 0.366, 0.5426], ["Be", 0.7365, 0.3176, 0.8004], ["O", 0.7459, 0.1254, 0.9277], ["O", 0.0078, 0.3462, 0.3586], ["Be", 0.353, 0.0315, 0.0294], ["O", 0.569, 0.2251, 0.3615], ["Be", 0.9937, 0.4254, 0.4698], ["Be", 0.0789, 0.8746, 0.3933], ["Ga", 0.0168, 0.3504, 0.8353], ["O", 0.7479, 0.8287, 0.2304], ["Ga", 0.935, 0.3332, 0.2169], ["O", 0.3709, 0.9684, 0.3775], ["O", 0.755, 0.6586, 0.8613], ["O", 0.0286, 0.7322, 0.8374], ["Ga", 0.1486, 0.2783, 0.5925], ["O", 0.176, 0.6257, 0.6704], ["Ga", 0.935, 0.6727, 0.3886], ["Ga", 0.6042, 0.8304, 0.1475], ["Ga", 0.2343, 0.151, 0.2257], ["O", 0.2936, 0.6076, 0.4521], ["Be", 0.4309, 0.9463, 0.493], ["O", 0.4312, 0.4033, 0.3787], ["Be", 0.5611, 0.5495, 0.2008], ["O", 0.0401, 0.6258, 0.2777], ["Ga", 0.1922, 0.8725, 0.1431], ["O", 0.902, 0.9986, 0.1577], ["O", 0.7214, 0.2602, 0.6877], ["O", 0.6504, 0.3392, 0.897], ["Be", 0.793, 0.164, 0.6447], ["O", 0.0932, 0.1391, 0.1538], ["O", 0.8093, 0.6323, 0.2891], ["O", 0.4122, 0.8126, 0.5506], ["Be", 0.3975, 0.9566, 0.2507], ["Ga", 0.8875, 0.7403, 0.9094], ["O", 0.0337, 0.1715, 0.5404], ["Ga", 0.1933, 0.6423, 0.3284], ["O", 0.8756, 0.0841, 0.7056], ["Be", 0.4017, 0.7211, 0.1983], ["Be", 0.1606, 0.7251, 0.7635], ["O", 0.2966, 0.4869, 0.992], ["Be", 0.2638, 0.0244, 0.4394], ["Ga", 0.7854, 0.2712, 0.9934], ["O", 0.5419, 0.7918, 0.9301], ["Be", 0.7369, 0.3124, 0.5575], ["Be", 0.4266, 0.5328, 0.02], ["Ga", 0.36, 0.4093, 0.2324], ["O", 0.4759, 0.4668, 0.1319], ["O", 0.5361, 0.5864, 0.5335], ["O", 0.8824, 0.473, 0.1628], ["O", 0.6647, 0.9743, 0.1091], ["O", 0.8067, 0.2676, 0.2995], ["Be", 0.7728, 0.9712, 0.1984], ["O", 0.9793, 0.0906, 0.3543], ["O", 0.2736, 0.1248, 0.9214], ["O", 0.1068, 0.0277, 0.7117], ["Ga", 0.9669, 0.957, 0.0228], ["O", 0.2969, 0.2874, 0.1541], ["Be", 0.1066, 0.5168, 0.6461], ["Ga", 0.4201, 0.1778, 0.8611], ["Be", 0.6986, 0.6446, 0.7394], ["Ga", 0.2721, 0.333, 0.9952], ["Be", 0.5354, 0.3351, 0.43], ["O", 0.0157, 0.0945, 0.9476], ["Ga", 0.9759, 0.6051, 0.1352], ["O", 0.7303, 0.0087, 0.3326], ["O", 0.3284, 0.0118, 0.5835], ["O", 0.1143, 0.3062, 0.9603], ["O", 0.5537, 0.0128, 0.5291], ["O", 0.6886, 0.791, 0.4954], ["O", 0.1073, 0.9326, 0.2613], ["O", 0.3386, 0.0467, 0.1677], ["O", 0.4644, 0.1433, 0.7158], ["Be", 0.3507, 0.88, 0.6611], ["Ga", 0.3741, 0.7878, 0.9439], ["O", 0.8602, 0.3351, 0.8598], ["O", 0.1404, 0.7566, 0.43], ["Ga", 0.6496, 0.1002, 0.4255], ["O", 0.8605, 0.8976, 0.9162], ["Be", 0.3558, 0.1352, 0.6301], ["O", 0.239, 0.7333, 0.879], ["O", 0.7691, 0.1721, 0.5107], ["O", 0.1106, 0.4227, 0.5513], ["O", 0.0813, 0.8495, 0.0285], ["O", 0.6277, 0.383, 0.5147], ["O", 0.6613, 0.2339, 0.1053], ["O", 0.461, 0.8475, 0.2072], ["O", 0.0738, 0.2349, 0.7448], ["O", 0.2167, 0.1392, 0.3831], ["O", 0.6612, 0.9496, 0.7724], ["Ga", 0.8784, 0.4941, 0.6331], ["O", 0.0032, 0.4813, 0.7369], ["Ga", 0.4371, 0.5586, 0.4141], ["O", 0.2167, 0.834, 0.667], ["Be", 0.5364, 0.3984, 0.914], ["Be", 0.1137, 0.7414, 0.9461], ["Ga", 0.239, 0.7201, 0.5508], ["O", 0.2409, 0.5136, 0.2351], ["O", 0.1317, 0.9682, 0.4866], ["O", 0.4451, 0.8949, 0.7556], ["Be", 0.0874, 0.0921, 0.4365], ["O", 0.2584, 0.7382, 0.2079], ["O", 0.8713, 0.7047, 0.0706], ["O", 0.6597, 0.4598, 0.2505], ["O", 0.9311, 0.8277, 0.4063], ["O", 0.9219, 0.2602, 0.0804], ["Ga", 0.1366, 0.1108, 0.8414], ["Be", 0.6308, 0.5016, 0.5679], ["Be", 0.0083, 0.1133, 0.6687], ["O", 0.5998, 0.728, 0.7199], ["Ga", 0.5444, 0.0148, 0.6907], ["O", 0.4164, 0.3219, 0.9109], ["Be", 0.7788, 0.7109, 0.1774], ["Be", 0.5674, 0.8343, 0.7979], ["Be", 0.1665, 0.9533, 0.62], ["O", 0.0974, 0.6244, 0.0333], ["O", 0.2935, 0.242, 0.6203], ["O", 0.4781, 0.0769, 0.9714], ["Ga", 0.2397, 0.5923, 0.0903], ["Be", 0.0127, 0.0417, 0.2334], ["Ga", 0.9108, 0.2134, 0.4201], ["O", 0.9543, 0.563, 0.5021], ["Be", 0.7833, 0.5137, 0.2458], ["O", 0.7283, 0.5442, 0.658], ["Ga", 0.5571, 0.7413, 0.5668], ["Ga", 0.6618, 0.3013, 0.2448], ["Ga", 0.7968, 0.0147, 0.8311], ["O", 0.5272, 0.5311, 0.9237], ["Be", 0.0377, 0.1963, 0.0414], ["Ga", 0.621, 0.0991, 0.0306], ["O", 0.3114, 0.9041, 0.0233], ["Ga", 0.7759, 0.8647, 0.3888], ["Ga", 0.6205, 0.6543, 0.9567], ["O", 0.3931, 0.6668, 0.0622], ["O", 0.4795, 0.6307, 0.2762], ["O", 0.6435, 0.6722, 0.1161]]}, "run_times": ["r²SCAN and HSE06 on the channel's crystal in our DFT code (8 atoms): 8 s on 16 vCPUs (Intel Xeon).", "melt, quench and vibrations of the glass with PET-MAD, 6 runs (135 atoms): 3,420 to 3,479 s each on 4 vCPUs (AMD EPYC).", "r²SCAN relaxation of the glass in our DFT code, 6 runs (135 atoms): 154 to 451 s each on 16 vCPUs (AMD EPYC).", "levels of the glass in our DFT code, once with HSE06 and twice with dielectric-dependent PBE0, 6 runs (135 atoms): 289 to 646 s each on 16 vCPUs (AMD EPYC, Intel Xeon).", "melt and quench of the insulator on the channel with PET-MAD, 10 runs (306 atoms): 882 to 3,652 s each on 16 vCPUs (AMD EPYC, Intel Xeon).", "r²SCAN relaxation of the stack in our DFT code, 10 runs (402 atoms): 173 to 358 s each on 16 vCPUs (AMD EPYC, Intel Xeon)."]}